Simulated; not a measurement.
{"formula": "MgRuGe", "space_group": "P4/nmm", "property": "Mössbauer parameters", "of": {"nucleus": "99Ru"}, "method": {"name": "r²SCAN", "program": "dft", "known_error": "In our tests its isomer shifts missed 11 measured ones by 0.06 mm/s on average, of a range of 1.9."}, "notes": ["The parameters are for atoms at rest. Velocities are for the γ ray of 89.4 keV. The coupling is eQVzz, for the excited level's tabulated quadrupole moment Q of +231 mb (Stone, IAEA, INDC(NDS)-0833, 2021).", "The isomer shift is against Ru metal, from the density at the nucleus by a straight line that is fitted to the measured shifts of 11 sites. Four of those are complex ions, which we calculated in salts of our own choice. We haven't compared this nucleus's calculated couplings with measured ones."], "values": {"sites": {"Ru": {"isomer_shift_mm_per_s": -0.44, "quadrupole_coupling_mm_per_s": 0.45, "Vzz_1e21_V_per_m2": 5.8, "asymmetry": 0, "Vzz_axis": "along c"}}}, "structure": {"origin_choice": 2, "cell": {"a": 4.149, "c": 6.004}, "sites": [["Mg", "2c", 0.25, 0.25, 0.3138], ["Ru", "2a", 0.75, 0.25, 0], ["Ge", "2c", 0.25, 0.25, 0.7735]], "relaxed_in": "r²SCAN", "starting_structure": "a calculated one, made by putting other elements into a structure from the Materials Project or the Crystallography Open Database and relaxing it with the learned potential PET-OMat"}, "ground_state": {"method": "r²SCAN", "program": "dft", "energy_above_hull_meV_per_atom": 0, "magnetic_order": "none"}, "notes_on_the_results": {"notes": ["By Löwdin's projections, Ru's d orbitals hold 7.70 electrons, and dxy + dx²−y² − (dxz + dyz)/2 − dz² is −0.27, with z along the axis of Vzz. These counts move charge from anions to cations, so they compare only between sites with like neighbours, and to about 0.03 electron. A positive imbalance makes Vzz more positive, but uneven p orbitals, which aren't counted, often outweigh it."]}, "run_times": {"this_property": ["r²SCAN single point with electric field gradients (6 atoms, 3,872 k-points): 10 s on 16 vCPUs (AMD EPYC).", "r²SCAN single point with electric field gradients (6 atoms, 1,694 k-points): 16 s on 4 vCPUs (AMD EPYC).", "r²SCAN single point (6 atoms, 864 k-points): 15 s on 4 vCPUs (AMD EPYC).", "Together these used 4.7 vCPU-minutes."]}}